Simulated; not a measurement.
{"material": "amorphous Si₆₁La₃₉ oxynitride with 17% N", "nominal_atomic_percent": {"La": 14.64, "N": 10.62, "O": 51.84, "Si": 22.9}, "how_its_cells_were_made": "The learned potential PET-MAD-S 1.6 cooled 6 melts of about 100 atoms (starting temperature 3400 to 4200 K) at 75 to 92 K/ps, with its pressure corrected to DFT's, to 45% of their starting temperature, and then to 300 K in a few ps. VASP, in r²SCAN+rVV10 without spin, then relaxed each glass's atoms and volume at 0 K. Springs kept the hot anions from pairing. So fast a quench leaves more disorder than a real glass has, and the composition may really crystallise or unmix.", "cell": "Number 5 of 6. One cell's values scatter about the glass's.", "atoms_in_the_cell": {"La": 14, "N": 10, "O": 50, "Si": 22}, "structure": {"method": "A learned potential's quench, last relaxed in r²SCAN+rVV10 by our DFT code.", "cubic_cell_side_angstrom": 11.022, "positions_angstrom": {"La": [[1.12, 10.25, 8.87], [5.11, 3.7, 9.7], [7.19, 4.68, 5.0], [0.77, 6.95, 0.66], [7.07, 1.19, 1.74], [6.68, 6.83, 10.41], [7.3, 0.49, 8.62], [3.77, 6.12, 7.29], [1.32, 3.26, 9.65], [4.63, 8.55, 4.4], [8.17, 8.4, 2.92], [0.65, 7.56, 5.4], [1.31, 3.52, 5.7], [2.76, 0.42, 1.65]], "N": [[10.97, 2.06, 4.33], [9.05, 10.38, 1.06], [8.82, 0.81, 5.38], [6.84, 10.32, 6.41], [2.31, 0.45, 4.2], [9.98, 3.58, 10.62], [3.26, 7.45, 0.83], [10.7, 7.82, 8.03], [9.71, 10.34, 7.64], [3.87, 2.1, 5.53]], "O": [[5.59, 4.03, 6.71], [5.06, 10.23, 8.57], [1.95, 0.79, 7.06], [5.72, 0.43, 10.76], [0.68, 5.75, 9.67], [4.09, 9.68, 2.15], [7.48, 4.73, 10.1], [8.22, 2.86, 3.68], [2.72, 7.75, 5.2], [10.98, 8.9, 10.76], [9.22, 3.47, 5.94], [0.08, 10.39, 5.1], [9.66, 1.87, 1.64], [3.02, 4.89, 5.24], [9.74, 5.23, 7.85], [5.08, 3.86, 3.86], [8.58, 6.05, 3.66], [5.04, 8.17, 6.87], [8.56, 9.08, 9.63], [5.16, 8.94, 10.75], [6.9, 7.98, 4.84], [1.18, 5.84, 7.07], [5.45, 1.81, 8.0], [11.02, 5.27, 4.58], [5.92, 7.86, 1.9], [0.06, 2.97, 7.71], [0.39, 0.62, 10.94], [5.05, 5.21, 0.67], [8.5, 2.94, 8.42], [3.97, 10.39, 6.11], [3.11, 3.99, 8.58], [8.84, 7.66, 0.72], [2.8, 3.07, 3.08], [5.23, 5.94, 9.02], [9.03, 9.08, 5.35], [5.26, 6.15, 5.05], [3.81, 6.02, 2.95], [2.8, 8.91, 8.06], [6.98, 10.78, 3.67], [0.36, 0.04, 2.47], [4.82, 1.46, 2.77], [10.22, 4.69, 2.06], [3.26, 2.64, 0.42], [0.92, 2.95, 1.31], [7.51, 2.21, 10.61], [3.12, 10.68, 10.41], [7.98, 8.02, 7.44], [2.4, 5.01, 1.12], [6.43, 1.85, 5.51], [10.77, 7.19, 2.88]], "Si": [[5.28, 2.46, 6.53], [4.68, 10.4, 10.15], [10.14, 5.73, 3.32], [0.65, 0.55, 4.06], [2.93, 0.62, 5.78], [0.06, 6.19, 8.22], [3.79, 5.95, 1.32], [7.16, 0.39, 5.18], [9.35, 2.27, 4.69], [9.65, 3.65, 7.51], [9.38, 9.05, 0.06], [4.2, 9.4, 7.42], [10.33, 3.31, 1.19], [9.32, 8.74, 8.14], [7.47, 8.8, 6.09], [10.39, 0.43, 1.17], [4.22, 5.23, 4.27], [2.43, 3.44, 1.54], [4.18, 2.45, 3.84], [8.43, 3.43, 10.05], [4.56, 8.47, 1.19], [9.7, 10.5, 5.95]]}}, "density": {"method": "The volume that VASP's r²SCAN+rVV10 gave after the learned potential's quench.", "known_error": "It was 4% from the measured density (root mean square) in 45 oxide glasses and dense films.", "g_per_cm3": 4.34}, "thermal_conductivity": {"method": "Calculated by the harmonic theory of Allen and Feldman, in r²SCAN+rVV10 without spin, by our plane-wave PAW DFT code. That relaxed the cell's atoms again at its volume, to 0.003 eV/Å, and found its force constants by perturbation theory, at 500 eV and Γ. They were interpolated to 4×4×4 wavevectors, with the long-ranged forces of the Born charges. A mode's diffusivity sums its couplings to the others by the heat flux, and we gave that sum's delta function a Gaussian's standard deviation of 1.3 meV, which is four spacings of the lower half of the modes. The modes have Bose–Einstein statistics, and the structure is frozen at every temperature. Anharmonicity, the long free paths of sound waves, any electrons' heat and a film's interfaces are left out.", "known_error": "It usually reads low, and it failed its check on films. For about 55 bulk oxide glasses at room temperature, it gave a median 0.8 of the measured value, and 0.65 to 1.1 for eight in ten. About a quarter of those were measured as diffusivities, which we multiplied by our own heat capacities. For 19 oxide and nitride films the median was 0.8 too, but that range was 0.5 to 1.6, and it predicted the changes between one laboratory's films no better than assuming none. In–Zn and In–Ga–Zn oxides read 0.45 to 0.75, and no oxide of Hf or Zr could be checked. Other temperatures are nearly unchecked, and the cold values can be much lower still, as Si₃N₄'s was at 100 K.", "at_300_k_w_per_m_k": 0.692, "along_x_y_and_z_at_300_k_w_per_m_k": [0.663, 0.677, 0.736], "by_temperature_w_per_m_k": {"100 K": 0.361, "150 K": 0.489, "200 K": 0.579, "250 K": 0.644, "300 K": 0.692, "400 K": 0.757, "500 K": 0.796, "600 K": 0.822}}, "dielectric_response": {"method": "Perturbation theory in r²SCAN+rVV10 by our DFT code, on a shifted 2×2×2 mesh, with the ions' part from the harmonic modes at Γ. One soft mode can dominate that part in a cell.", "known_error": "These weren't themselves checked against measurements. In 356 oxide cells both constants were a median 2% above those of a method in VASP, whose static constant erred by about 25% against measured oxides. That one was 1.6 to 1.8 times too high for five of nine films with much La or Zr, and only 0.4 to 0.6 of the four highest measured constants, those of Nb₂O₅, SrTa₂O₆, LaLuO₃ and a bismuth borate.", "electronic_dielectric_constant": 3.38, "static_dielectric_constant": 13.8, "mean_born_charges_e": {"La": 4.07, "N": -2.3, "O": -2.08, "Si": 3.18}}, "run_times": ["r²SCAN+rVV10 relaxation, perturbation theory with a field and Allen–Feldman sums in our DFT code (96 atoms): 490 s on 16 vCPUs (AMD EPYC)."]}